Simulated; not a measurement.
{"formula": "PbBiPuO6", "space_group": "P-31c", "property": "altermagnetism and spin splitting", "method": {"name": "r²SCAN+U (U = 1 eV on Pu)", "program": "dft", "known_error": "Its classing of a given order agreed with a second analysis for all 137 antiferromagnets in our tests, so it is as sure as the calculated order and structure."}, "notes": ["The values leave out spin–orbit coupling.", "The remaining notes are on the crystal's structure and ground state.", "The moments on plutonium are the spins alone, without the orbital moment, which opposes the spin and is usually as large or larger. The real moments on plutonium, and their order, may be quite different, or they may vanish.", "With spin–orbit coupling a gap in r²SCAN+U is usually too narrow, so it needn't be nearer the real one than the gap without.", "r²SCAN+U can choose the wrong magnetic order, or give one to a crystal that really has none."], "caution": "The crystal's structure or ground state is in some doubt; see the notes after the results.", "structure": {"cell": {"a": 5.89, "c": 9.848}, "sites": [["Pb", "2b", 0, 0, 0], ["Bi", "2c", "1/3", "2/3", 0.25], ["Pu", "2d", "2/3", "1/3", 0.25], ["O", "12i", 0.042, 0.3852, 0.6385]], "relaxed_in": "r²SCAN+U (U = 1 eV on Pu)", "starting_structure": "a calculated one from the Alexandria database"}, "values": {"is_altermagnet": false, "largest_spin_moment_within_a_sphere_μB": 1.32}, "ground_state": {"method": "r²SCAN+U", "program": "dft", "energy_above_hull_meV_per_atom": 178, "magnetic_order": "antiferromagnetic"}, "notes_on_the_results": {"notes": ["In the calculated order, spins are opposed in 2/3 of the Pu–Pu pairs at 5.89 Å and in 1/3 at 5.98 Å. The real crystal's pattern can be another.", "It isn't an altermagnet, since a translation takes one spin's atoms to the other's, which makes the two spins' bands the same at every k-point. None of the orders that were searched is one.", "The remaining notes are on the crystal's structure and ground state.", "The ground state's band edges weren't searched for again with spin–orbit coupling, so its gap with that may be too wide."]}}